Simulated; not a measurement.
{"material": "amorphous Hf₇₃Al₂₇ oxide", "family": "amorphous high-κ oxides", "design": {"base": "Hf", "second": "Al", "second_percent": 27, "third": null, "third_percent": 0, "fourth": null, "fourth_percent": 0, "nitrogen": 0}, "nominal_atomic_percent": {"Al": 9.42, "Hf": 25.48, "O": 65.1}, "method": "One cell of this glass, which learned potentials quenched from the melt and DFT then relaxed. One cell's values scatter about the glass's. Springs kept the hot anions from pairing. So fast a quench leaves more disorder than a real glass has, and the composition may really crystallise or unmix. VASP then calculated the cells in r²SCAN+rVV10 at one k-point, without spin. A learned potential proposes how the ions follow a strain or a field, and directions in which it slides are pinned. That can leave one cell's modulus a fifth too high. The moduli are Voigt's averages, an upper bound. Neighbours are counted within 1.32 times the cation's usual distance to its three nearest anions, and their means are over the cations. The mean bond length averages each kind of bond's median. The formation energy is from the elements' crystals and molecules, with no correction. The electrons' responses are plain r²SCAN's. The spectrum is of independent electrons on a finer mesh, with the empty bands raised by HSE06's shift. Tauc's line is fitted where α is 30,000 to 200,000 per cm, and no gap is given where it ends well below the cells' lowest transitions. The index is at 633 nm, from ε∞ in a finite field, with that spectrum's dispersion.", "check_against_measurements": {"summary": "Against measurements on dense films and bulk glasses of oxides and oxynitrides, this method's mean error, and its root-mean-square error in a change, were: density 1% low and 5% (45 cases); Young's modulus 18% low and 21% (29 cases); index 1% high and 3% (34 cases); dielectric constant κ 3% low and 37% (76 cases); Tauc gap 13% low and 23% (31 cases, and 1 with no value). Over amorphous materials of all sorts, they were 1% high and 2% for 50 bond lengths, and 1% high and 13% for 53 coordination numbers. No formation energy or thermal conductivity was compared.", "properties": {"density": {"bar": "met", "least_change_taken_as_resolved": "12%"}, "Young's modulus": {"bar": "missed, with an error in a change of 21% (23% among films), against a bar of 11% and 64% for predicting no change", "least_change_taken_as_resolved": "26%"}, "refractive index": {"bar": "missed, with an error in a change of 4.1% among films, against a bar of 3.5% and 19% for predicting no change", "least_change_taken_as_resolved": "7%"}, "dielectric constant κ": {"bar": "missed, with an error in a change of 37% (45% among films), against a bar of 15% and 90% for predicting no change", "least_change_taken_as_resolved": "57%"}, "Tauc gap": {"bar": "missed, with an error in a change of 23%, against a bar of 9% and 39% for predicting no change", "least_change_taken_as_resolved": "26%"}, "mean bond length": {"bar": "missed, with an error in a change of 2.7% among films, against a bar of 2% and 22% for predicting no change", "least_change_taken_as_resolved": "4%"}, "mean coordination number": {"bar": "missed, with an error in a change of 13% (15% among films), against a bar of 10% and 69% for predicting no change", "least_change_taken_as_resolved": "17%"}}}, "atoms_in_the_cell": {"Al": 10, "Hf": 26, "O": 67}, "density_g_per_cm3": 8.404, "youngs_modulus_gpa": 184.707, "mean_coordination": 6.139, "mean_bond_length_angstrom": 2.05, "formation_energy_ev_per_atom": -3.608, "bulk_modulus_gpa": 152.246, "shear_modulus_gpa": 71.162, "failures": [], "structure_from_the_learned_potential": {"cubic_cell_side_angstrom": 10.594, "positions_angstrom": {"Al": [[9.111, 6.221, 2.901], [1.375, 3.608, 7.278], [4.809, 7.473, 4.842], [4.734, 8.255, 10.244], [7.888, 3.447, 2.414], [2.179, 3.959, 10.565], [1.757, 7.322, 3.989], [8.578, 7.162, 5.924], [6.88, 10.044, 9.563], [1.476, 1.224, 8.536]], "Hf": [[6.729, 9.408, 6.048], [9.705, 9.37, 3.574], [6.362, 8.063, 1.993], [3.464, 6.33, 1.501], [9.822, 2.884, 10.098], [5.977, 5.22, 3.751], [9.807, 6.091, 8.45], [0.977, 4.154, 2.822], [8.864, 1.02, 6.947], [6.942, 3.542, 7.836], [5.49, 4.555, 10.504], [3.647, 9.624, 3.067], [6.236, 6.606, 7.555], [0.821, 7.383, 0.587], [2.858, 6.527, 8.478], [3.661, 9.832, 7.291], [0.662, 9.111, 6.573], [5.943, 1.547, 4.789], [10.222, 9.712, 9.589], [3.892, 2.55, 2.436], [1.177, 0.759, 1.488], [7.892, 0.63, 1.524], [1.277, 1.367, 4.956], [4.073, 3.999, 6.034], [4.477, 1.241, 10.005], [9.312, 4.275, 5.435]], "O": [[8.397, 8.678, 4.94], [2.04, 2.317, 3.165], [6.849, 5.213, 9.217], [8.217, 2.871, 6.312], [4.281, 5.675, 5.035], [4.524, 8.915, 1.42], [10.235, 0.142, 5.237], [7.402, 6.445, 2.595], [2.44, 8.068, 7.215], [3.263, 1.186, 8.379], [8.166, 5.487, 7.05], [7.868, 9.405, 2.397], [3.207, 0.741, 1.113], [5.719, 2.804, 9.301], [5.056, 8.213, 6.54], [9.538, 4.566, 2.41], [7.104, 1.806, 2.968], [3.208, 8.222, 4.522], [1.428, 5.434, 1.067], [0.536, 8.368, 4.642], [6.218, 0.63, 0.261], [2.234, 10.499, 5.985], [6.561, 8.546, 10.487], [5.37, 4.844, 7.299], [5.294, 6.529, 0.627], [1.438, 9.991, 8.415], [0.008, 3.08, 4.458], [5.628, 8.958, 3.946], [0.434, 1.823, 7.143], [4.771, 7.174, 8.785], [6.258, 4.108, 1.756], [10.553, 4.612, 7.057], [4.939, 3.33, 4.107], [5.034, 0.085, 6.027], [1.724, 10.451, 3.272], [2.867, 7.619, 10.409], [7.627, 8.008, 7.294], [2.693, 4.877, 7.328], [4.477, 0.855, 3.491], [4.703, 9.824, 9.193], [2.393, 2.824, 5.934], [9.684, 9.911, 7.649], [9.864, 0.484, 2.343], [0.385, 1.059, 10.012], [9.527, 4.751, 9.881], [7.147, 10.559, 7.848], [3.864, 2.964, 0.413], [2.188, 7.711, 2.298], [5.617, 2.625, 6.464], [3.297, 4.495, 2.377], [8.559, 2.281, 8.66], [1.455, 3.175, 9.064], [10.052, 7.571, 2.26], [9.825, 7.753, 9.86], [4.879, 6.796, 3.0], [7.628, 4.107, 4.091], [1.364, 5.638, 4.01], [8.519, 10.436, 10.269], [3.492, 5.121, 10.098], [6.547, 6.61, 5.282], [0.979, 2.919, 0.982], [8.565, 2.544, 0.998], [10.145, 7.414, 6.908], [9.277, 6.142, 4.653], [0.835, 9.462, 0.663], [7.59, 0.545, 5.374], [1.059, 6.248, 9.227]]}}, "structure_relaxed_by_dft": {"cubic_cell_side_angstrom": 10.573, "positions_angstrom": {"Al": [[9.094, 6.206, 2.894], [1.364, 3.594, 7.262], [4.796, 7.454, 4.831], [4.721, 8.246, 10.228], [7.874, 3.438, 2.407], [2.181, 3.948, 10.545], [1.749, 7.303, 3.99], [8.556, 7.137, 5.91], [6.858, 10.035, 9.54], [1.472, 1.216, 8.519]], "Hf": [[6.718, 9.374, 6.018], [9.686, 9.361, 3.561], [6.36, 8.049, 1.984], [3.452, 6.322, 1.499], [9.814, 2.885, 10.071], [5.967, 5.209, 3.745], [9.759, 6.078, 8.441], [0.985, 4.132, 2.819], [8.851, 1.015, 6.921], [6.923, 3.526, 7.819], [5.483, 4.562, 10.476], [3.635, 9.598, 3.067], [6.213, 6.593, 7.538], [0.808, 7.369, 0.582], [2.847, 6.512, 8.468], [3.65, 9.809, 7.268], [0.658, 9.082, 6.551], [5.936, 1.545, 4.785], [10.197, 9.691, 9.564], [3.906, 2.546, 2.43], [1.18, 0.755, 1.473], [7.881, 0.639, 1.513], [1.277, 1.357, 4.929], [4.053, 3.99, 6.033], [4.466, 1.244, 9.982], [9.296, 4.26, 5.419]], "O": [[8.391, 8.651, 4.933], [2.05, 2.307, 3.156], [6.861, 5.208, 9.192], [8.185, 2.858, 6.283], [4.285, 5.666, 5.037], [4.51, 8.886, 1.417], [10.215, 0.139, 5.223], [7.39, 6.43, 2.588], [2.431, 8.05, 7.196], [3.253, 1.185, 8.36], [8.143, 5.475, 7.014], [7.862, 9.397, 2.396], [3.214, 0.744, 1.107], [5.718, 2.799, 9.297], [5.039, 8.19, 6.527], [9.524, 4.55, 2.416], [7.081, 1.807, 2.959], [3.197, 8.2, 4.527], [1.435, 5.421, 1.061], [0.53, 8.347, 4.628], [6.198, 0.631, 0.271], [2.238, 10.48, 5.97], [6.556, 8.54, 10.476], [5.328, 4.833, 7.325], [5.288, 6.518, 0.623], [1.437, 9.963, 8.397], [0.003, 3.053, 4.447], [5.618, 8.938, 3.937], [0.431, 1.814, 7.13], [4.755, 7.175, 8.774], [6.238, 4.098, 1.757], [10.517, 4.593, 7.056], [4.921, 3.324, 4.106], [5.03, 0.086, 6.015], [1.717, 10.422, 3.264], [2.862, 7.603, 10.392], [7.614, 7.99, 7.29], [2.673, 4.862, 7.319], [4.465, 0.852, 3.489], [4.711, 9.811, 9.172], [2.376, 2.821, 5.912], [9.668, 9.886, 7.627], [9.858, 0.494, 2.326], [0.387, 1.055, 9.995], [9.528, 4.76, 9.903], [7.142, 10.543, 7.827], [3.858, 2.969, 0.407], [2.18, 7.698, 2.302], [5.598, 2.625, 6.459], [3.293, 4.483, 2.371], [8.544, 2.292, 8.635], [1.446, 3.167, 9.05], [10.032, 7.557, 2.257], [9.784, 7.743, 9.842], [4.872, 6.785, 2.993], [7.61, 4.091, 4.083], [1.363, 5.619, 4.01], [8.502, 10.437, 10.242], [3.485, 5.117, 10.069], [6.544, 6.61, 5.273], [0.983, 2.914, 0.984], [8.554, 2.545, 0.993], [10.123, 7.39, 6.898], [9.261, 6.126, 4.641], [0.844, 9.436, 0.652], [7.582, 0.529, 5.345], [1.043, 6.258, 9.207]]}}, "run_times": ["melt and quench on the learned potential PET-MAD-S 1.6, 6 runs (98 to 103 atoms): 4,710 to 4,910 s each on 4 vCPUs (AMD EPYC).", "r²SCAN+rVV10 relaxation in VASP, 6 runs (98 to 103 atoms): 224 to 498 s each on 16 vCPUs (AMD EPYC, Intel Xeon).", "r²SCAN response to a field in VASP, 4 runs (98 to 103 atoms): 670 to 1,364 s each on 16 vCPUs (AMD EPYC, Intel Xeon).", "r²SCAN+rVV10 force constants in VASP, 4 runs (98 to 103 atoms): 366 to 830 s each on 16 vCPUs (AMD EPYC).", "r²SCAN+rVV10 elastic constants in VASP, 6 runs (98 to 103 atoms): 756 to 1,774 s each on 16 vCPUs (AMD EPYC, Intel Xeon).", "HSE06 levels in VASP, 4 runs (98 to 103 atoms): 146 to 325 s each on 16 vCPUs (AMD EPYC, Intel Xeon).", "r²SCAN optical spectrum in VASP, 4 runs (98 to 103 atoms): 541 to 836 s each on 16 vCPUs (AMD EPYC, Intel Xeon)."]}